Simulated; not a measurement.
{"formula": "Ca2La3Sn3", "space_group": "P6_3/mcm", "property": "Mössbauer parameters", "of": {"nucleus": "119Sn"}, "method": {"name": "r²SCAN", "program": "dft", "known_error": "In our tests its isomer shifts missed 27 measured ones by 0.12 mm/s on average, and its splittings were typically a quarter off, and too large for tin(II)."}, "notes": ["The parameters are for atoms at rest. Velocities are for the γ ray of 23.87 keV. The splitting has the sign of eQVzz, for the excited level's tabulated quadrupole moment Q of −132 mb (Stone, IAEA, INDC(NDS)-0833, 2021).", "The hyperfine field rests on the calculated magnetic order, leaves out its orbital and dipolar parts, and isn't given as a value. At Sb in Pd₂MnSb it was 15% too large (Phys. Rev. C 13, OSTI 7362589).", "The isomer shift is against CaSnO₃ or SnO₂, from the density at the nucleus by a straight line that is fitted to the measured shifts of 27 sites. How well it ranks similar crystals hasn't been tested.", "Spin–orbit coupling is left out, which can move the gradients at and beside Sn. In our tests it moved some heavy elements' by next to nothing, and Bi's in Bi₂Se₃ by over half.", "The gradients are those of the magnetic state, whose order, uneven filling of the orbitals or slight distortion can give a site a gradient or an asymmetry that the structure's symmetry forbids.", "The remaining notes are on the crystal's structure and ground state.", "r²SCAN can give a metal moments that are too large, or that the real one lacks, and can choose the wrong order."], "caution": "The crystal's structure or ground state is in some doubt; see the notes after the results.", "values": {"sites": {"Sn": {"isomer_shift_mm_per_s": 1.86, "quadrupole_splitting_mm_per_s": -0.8, "Vzz_1e21_V_per_m2": 9.12, "asymmetry": 0.59, "Vzz_axis": "along c", "contact_hyperfine_field_T": null}}}, "structure": {"cell": {"a": 9.468, "c": 6.911}, "sites": [["Ca", "4d", "1/3", "2/3", 0], ["La", "6g", 0.2658, 0, 0.25], ["Sn", "6g", 0.6172, 0, 0.25]], "relaxed_in": "r²SCAN", "starting_structure": "a calculated one from the Alexandria database"}, "ground_state": {"method": "r²SCAN", "program": "dft", "energy_above_hull_meV_per_atom": 0, "magnetic_order": "ferromagnetic", "kind_of_order_is_decided_in_this_method": false}, "notes_on_the_results": {"notes": ["At Sn the calculation gives a contact hyperfine field of −0.3 T, counted as positive along the crystal's net spin moment.", "By Löwdin's projections, Sn's valence shell holds 1.41 s and 3.36 p electrons, of which the p orbital along the axis of Vzz holds 1.07 electrons, and the two across it 1.15 each on average. These counts move charge from anions to cations, so they compare only between sites with like neighbours, and to about 0.03 electron. In our tests an imbalance of under 0.2 electron followed the gradient poorly. In a few test crystals an s electron was worth about +3.6 mm/s of shift, and a p electron −0.4.", "The remaining notes are on the crystal's structure and ground state.", "The magnetic order is undecided, since a rougher run with opposed spins, which are slight within the atomic spheres, ended near or below parallel spins and wasn't followed up."]}, "run_times": {"this_property": ["r²SCAN single point with electric field gradients, 2 runs (16 atoms, spin-polarised): 42 s (189 k-points) and 66 s (441 k-points) on 16 vCPUs (AMD EPYC).", "r²SCAN single point (16 atoms, 189 k-points, spin-polarised): 52 s on 16 vCPUs (AMD EPYC).", "Together these used 43 vCPU-minutes."]}}